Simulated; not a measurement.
{"formula": "SmFeGe2O7", "space_group": "P2_1/c", "property": "refractive index and optical absorption", "method": {"name": "r²SCAN+U by independent particles, moved to HSE06's gap, without excitons, local fields, phonons or spin–orbit coupling", "program": "our DFT code", "known_error": "We have no test on magnets or with 4f electrons held in the core, and in our tests on 54 other crystals with direct gaps over 1.2 eV, it missed the refractive index measured below the gap by 3% on average."}, "notes": ["In a magnet one shift for all transitions is crude, and those within an ion's own shell, which colour many such crystals, are missing. The 4f electrons of Sm are held in the core, so every transition from or to them is missing, and the real crystal can absorb light below these onsets.", "The onsets share the error of HSE06's gap. In our tests on 44 magnetic insulators of 3d metals, HSE06 missed the measured gap, mostly an edge of absorption, by 0.7 eV on average, and was usually too wide.", "The remaining notes are on the crystal's structure and ground state.", "Sm is calculated as trivalent, with its 4f electrons held in the core, so their moment and levels are left out. Its PAW file is pslibrary's, regenerated with an added f projector that was set by agreement with VASP.", "Sm's empty 4f level may really lie below the conduction band, and narrow the gap.", "In our tests on oxides, the gap in r²SCAN with a U missed measured ones by 0.5 eV on average, and was about as often too wide as too narrow.", "r²SCAN+U can choose the wrong magnetic order, or give one to a crystal that really has none."], "structure": {"cell": {"a": 7.189, "b": 6.614, "c": 12.918, "beta": 117.28}, "sites": [["Sm", "4e", 0.2384, 0.1463, 0.4754], ["Fe", "4e", 0.2095, 0.1015, 0.7315], ["Ge", "4e", 0.2187, 0.6573, 0.4628], ["Ge", "4e", 0.2969, 0.5889, 0.723], ["O", "4e", 0.0111, 0.6652, 0.9261], ["O", "4e", 0.1499, 0.8113, 0.6866], ["O", "4e", 0.2105, 0.0484, 0.877], ["O", "4e", 0.2146, 0.1078, 0.2817], ["O", "4e", 0.2566, -0.0008, 0.0824], ["O", "4e", 0.4121, 0.6726, 0.9842], ["O", "4e", 0.4329, 0.1249, 0.6915]], "relaxed_in": "r²SCAN+U (U = 2.5 eV on Fe)", "starting_structure": "a calculated one from the Materials Project"}, "values": {"refractive_index_at_long_wavelengths": 1.9, "electronic_permittivity": 3.61, "refractive_index_at_589_nm": 1.94, "refractive_index_at_589_nm_by_polarisation": {"at 48° from a": 1.89, "at 20° from c": 1.93, "along b": 2.0}, "birefringence_at_long_wavelengths": 0.093, "birefringence_at_589_nm": 0.105, "abbe_number": 31, "onset_of_direct_absorption_at_1_per_μm_eV": 4.06, "onset_above_band_gap_eV": 0.02, "onset_of_direct_absorption_at_10_per_μm_eV": 4.54, "direct_absorption_at_589_nm_per_μm": 0, "efficiency_of_an_ideal_solar_cell_0.5_μm_thick_by_direct_absorption_percent": 0.0}, "ground_state": {"method": "r²SCAN+U", "program": "our DFT code", "energy_above_hull_meV_per_atom": 3, "magnetic_order_without_4f_moments": "antiferromagnetic"}, "notes_on_the_results": {"notes": ["Every transition is moved up by 1.11 eV, which makes the least direct gap 4.05 eV, as in HSE06. That is also its band gap, to within 0.02 eV.", "The transition across r²SCAN+U's least direct gap is forbidden or nearly so: its Kane energy 2|p|²/m is under 0.01 eV. The first transition at that point whose mean Kane energy is 1 eV or more lies 2.44 eV higher.", "Some polarisation reaches 1 per μm at 4.05 eV, and at 4.14 eV all of them do, a spread of 0.09 eV. The first polarisation lies at 9° from b and the last at 51° from a, 89° apart.", "Up to 11 eV, the mean ε₂, smoothed by 0.1 eV, has peaks of 1.6 at 5.1 eV and 3.9 at 9.8 eV."]}, "run_times": {"this_property": ["Our DFT code, HSE06 single point with band energies (88 atoms, 4 k-points, bands at 3 k-points, spin-polarised): 47 min on 32 vCPUs (AMD EPYC).", "Our DFT code, r²SCAN+U single point with independent-particle optics (88 atoms, 45 k-points, 710 bands, k·p interpolation between the k-points, spin-polarised): 12 min on 16 vCPUs (AMD EPYC).", "Our DFT code, r²SCAN+U single point with independent-particle optics (88 atoms, 45 k-points, 1 k-point for the optics, 211 empty bands, spin-polarised): 6.7 min on 32 vCPUs (AMD EPYC).", "Together these used 32 vCPU-hours."]}}